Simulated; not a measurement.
{"step": "Ru(PhEt)(chd)* → Ru(chd)* + PhEt*", "covered_by": "NH*, 12 in the cell, or 7.5 a nm²", "abbreviations": {"PhEt": "ethylbenzene, C8H10", "chd": "1,3-cyclohexadiene, C6H8"}, "face": "Ru(0001)", "about": "Part of a network of reactions for the thermal atomic layer deposition of Ru on itself. The slab was cut from the crystal at rev-vdW-DF2's lattice (a = 2.711, c = 4.276 Å), and is 6.4 Å thick, with its lowest 50% of atoms held. In rev-vdW-DF2's tests of this slab with Cl, CO and an adatom, a finer k-mesh than the energies' moved an energy of adsorption by up to 0.01 eV (0.5%), a wider cell (where the site was the same) by 0.01 eV (0.6%), and more held layers by 0.07 eV (3.3%), where the percentages are of those energies' mean size.", "method": "Plane-wave PAW DFT in our DFT code. rev-vdW-DF2 made the structures and vibrations, from starts that learned potentials proposed, and r²SCAN+rVV10, optB88-vdW and RPBE are single points on those structures. optB88-vdW is close kin to rev-vdW-DF2, so their agreement shows little. RPBE has no dispersion, so it binds large fragments too weakly, to the slab and to each other. A star marks what is adsorbed. Energies are electronic, with no zero-point energy unless they say so. PET-MAD ran with D3 dispersion. The slab is Ru100, with its lowest 50 atoms held, in a cell of 1.59 nm² by 27.5 Å, with a dipole correction. Its k-mesh is 2×2 shifted for structures and 3×3 shifted for energies, which are extrapolated from a Gaussian smearing of 0.2 eV. Each energy had a search for lower electronic states. rev-vdW-DF2's also tested for a magnet, and the other methods have spin only where it found one. In a bond or a structure the slab's atoms are marked (s) and the layer's (l), and z is from the slab's highest atom under the layer alone. Atoms count as bonded within 1.22 times the sum of their covalent radii plus 0.1 Å, and hollows of different stacking aren't told apart. Wavenumbers are with the slab held still, so by the reduced mass the stretch of a bond to one of its atoms is too low, by up to about half where that atom is much the lighter. The layer is held still too, so the stretch of a heavy atom's bond to one of its light atoms can be several times too low. The layer's copies are spectators, and whatever the equation names is added to them. Every structure has that same count, which stay whole on the slab but are arranged anew, and its energy is taken against the layer alone, as its own search arranged it, which needn't be the lowest way. What is added can squeeze the spectators into the rest of a small cell, which can cost more than on a wide face at this coverage. Only a metal atom that is added, bare or in a complex, may bond to spectators, and not if one of its ligands is their like. Any other bond to one counts as another species, and so as another step. Whether such a layer would form, or last at a process's temperature, isn't tested here. Each reactant and product is at its lowest found, in a cell of its own with the whole layer. But Ru(PhEt)(chd)* was sought by landing the free molecule, so a lower form may lie behind a barrier. A path may pass through such a form, and the values still count from the given one.", "the_layer_alone_in_rev-vdW-DF2": {"copies_by_their_bonds": {"N to 3 Ru": 12}}, "search": "The learned potential PET-MAD began 64 scans, tried tops in 128 further arrangements of the spectators, and refined the lowest. DFT tried 1 of its lowest paths, and a lower one may exist. Moves between sites, of the spectators too, are taken to be faster than the step.", "known_errors": ["Against 15 barriers of small molecules on Ru, Rh, Ir and NiAl, derived from measurements (three are those of functionals that match molecular beams, one of them RPBE), the mean absolute error was 0.41 eV (46% of the mean size) in rev-vdW-DF2, 0.50 (55%) in r²SCAN+rVV10, 0.35 (39%) in optB88-vdW and 0.16 (18%) in RPBE. On average rev-vdW-DF2 put the 7 from the gas 0.56 eV (77%) too low, the 5 splittings on the surface 0.29 eV (31%) too low and the 3 recombinations 0.28 eV (22%) too high. In rev-vdW-DF2, 29 differences between them of over 0.2 eV (0.87 on average) were 58% off, and 86% had the right sign. So rev-vdW-DF2 missed our pass mark (0.2 eV and 25%, with differences under 50% off and 85% right in sign). RPBE met it. Trends between faces are barely tested. No measured case had a halogen, a precursor or a large ligand, or was on Mo or a silicide.", "In all 26 whole reactions that were checked against tabulated enthalpies (of metal halides, carbonyls and RuO₄), all four methods put the way from the gaseous precursor to the film too far uphill, by a mean 1.6 to 1.9 eV a molecule (47% to 57% of the mean size). Their spread doesn't show this error, and how it's shared among the steps is unknown.", "That check is of clean faces. Among spectators only two values were checked, water's binding among O on Ru and CO's barrier to burning among O on Rh (with 0.44 of a layer, against the measured 0.5), and the mean absolute error was 0.18 eV (20% of the mean size) in rev-vdW-DF2, 0.33 (37%) in r²SCAN+rVV10, 0.18 (21%) in optB88-vdW and 0.27 (30%) in RPBE. These are too few for a pass.", "A lower arrangement may exist. A fragment that is no step's reactant has seldom had such a start.", "Of 161 random states and tops on covered faces, a search twice as long from another seed found one lower by over 0.1 eV for 29 (18%), by 1.12 eV at most, and only a higher one for 25. It found one for 1 of the 2 that had none.", "In 14 random cases with no spin in the narrower cells, VASP's r²SCAN+rVV10 gave the saddles' heights over their two ends within 0.008 eV of this program's on average (1.0% of their mean size), and 0.04 eV at worst."], "outcome": "The top is a saddle that was converged on DFT's forces, with a negative curvature along its mode. DFT relaxations from its two sides gave the structures before and after it. Those could stop at 0.05 eV/Å, so either may be a shelf and no true minimum. It's the highest point of a path of several stages, not all of which DFT followed.", "top_above_the_reactants_eV": {"covered": {"rev-vdW-DF2": 1.51, "r²SCAN+rVV10": 1.43, "optB88-vdW": 1.39, "RPBE": 2.21, "range": "0.82 eV, 50% of their mean size (0.12 eV without RPBE)"}}, "top_above_the_free_molecule_eV": {"covered": {"rev-vdW-DF2": 0.53, "r²SCAN+rVV10": 0.21, "optB88-vdW": 0.18, "RPBE": 2.57, "range": "2.39 eV, 274% of their mean size (0.35 eV without RPBE)", "signs": "agree"}}, "rates": {"about": "By transition-state theory, at kT/h over the highest in free energy of the top and the two sides, with no tunnelling, diffusion or count of equivalent paths. Where two fragments meet, a constant is per site, and is to be multiplied by both coverages. The adsorbate's atoms vibrate harmonically on a rigid slab, with imaginary modes and those under 50 cm⁻¹ raised to that, which understates the entropy of what is loosely bound. They leave out the layer's own vibrations and the entropy of its arrangements. The products apart have no energy here, so no rise to them is counted.", "°C": [200, 300, 400], "forward": {"rev-vdW-DF2_zero_point_change_to_the_top_eV": -0.04, "rev-vdW-DF2_prefactor_over_the_top_at_300_°C_per_s": "1.9e+12", "log10_rate_constant_per_s": {"rev-vdW-DF2": [-3.4, -0.6, 1.3], "r²SCAN+rVV10": [-2.5, 0.1, 1.9], "optB88-vdW": [-2.1, 0.4, 2.2], "RPBE": [-10.9, -6.8, -3.9], "range": [8.8, 7.2, 6.1], "range_without_RPBE": [1.3, 1.0, 0.9]}}, "from_the_gas": {"about": "Of an ideal gas that is trapped at every collision, and then either leaves or takes this step, on 15 sites a nm². It assumes a free way to where the path begins, which may be a ready hole in the layer, so the real chance may be orders of magnitude lower.", "collisions_per_site_and_s_at_10_Pa": [4800.0, 4300.0, 4000.0], "log10_chance_per_collision_if_the_way_in_is_free": {"rev-vdW-DF2": [-11.8, -10.6, -9.8], "r²SCAN+rVV10": [-8.4, -7.9, -7.5], "optB88-vdW": [-8.0, -7.6, -7.2], "RPBE": [-33.5, -28.6, -25.1], "range": [25.5, 21.0, 17.9], "range_without_RPBE": [3.8, 3.0, 2.6]}}}, "in_rev-vdW-DF2": {"apart": {"Ru(PhEt)(chd)*": "it lies clear of the slab"}, "along_the_path": {"before": {"eV_against_the_top_on_the_structures_mesh": -0.08, "parting_Ru1–C18_Å": 2.14, "bonded": "no bond to the slab; Ru to a spectator's N"}, "top": {"eV_against_the_top_on_the_structures_mesh": 0.0, "parting_Ru1–C18_Å": 2.18, "bonded": "no bond to the slab; Ru to a spectator's N"}, "after": {"eV_against_the_top_on_the_structures_mesh": -1.23, "parting_Ru1–C18_Å": 5.98, "bonded": "Ru to 3 Ru; Ru to a spectator's N"}}, "at_the_top": {"bonds_to_the_slab_Å": "none, and the nearest contact is 2.49 Å", "own_bonds_Å": {"C2–C6": 1.53, "C6–C9": 1.51, "C9–C10": 1.4, "C10–C12": 1.41, "C12–C14": 1.39, "Ru1–C16": 2.39, "C14–C16": 1.41, "Ru1–C18": 2.18, "C9–C18": 1.44, "C16–C18": 1.43, "Ru1–C20": 2.11, "Ru1–C22": 2.12, "C20–C22": 1.43, "Ru1–C24": 2.14, "C22–C24": 1.44, "C24–C26": 1.52, "C26–C29": 1.54, "Ru1–C32": 2.14, "C20–C32": 1.45, "C29–C32": 1.52}, "bader_charge_e": 0.08, "bader_charges_e": {"Ru1": 0.67, "C2": 0.03, "C6": 0.06, "C9": -0.05, "C10": -0.05, "C12": -0.05, "C14": -0.03, "C16": -0.1, "C18": -0.08, "C20": -0.13, "C22": -0.14, "C24": -0.09, "C26": 0.05, "C29": 0.06, "C32": -0.1}, "work_function_eV": {"the_layer_alone": 3.21, "with_it": 3.36}, "wavenumbers_cm-1": "49i 35 47 55 71 80 83 93 110 137 146 159 179 189 239 248 275 304 382 390 399 421 440 482 514 545 548 595 603 660 702 749 763 780 788 814 828 841 863 864 875 896 909 916 958 979 982 992 1003 1008 1019 1037 1051 1075 1084 1113 1147 1150 1155 1167 1214 1229 1246 1282 1287 1297 1316 1354 1355 1367 1388 1398 1414 1428 1435 1440 1451 1453 1456 1514 1546 2894 2899 2906 2909 2930 2934 2953 2974 2980 2983 2998 3000 3007 3048 3059 3066 3079 3092", "to_the_nearest_spectators_Å": ["Ru1–N(l) 2.16", "H15–H(l) 2.03", "H5–H(l) 2.22"]}}, "notes": ["Ru(PhEt)(chd)* is bound differently on the clean face (C to 1 Ru (×4)), so the two faces' values are of unlike states.", "The clean face's top is no saddle.", "In RPBE the reactant lies above the free molecule at this structure, so barriers and rates from that state mean little there."], "run_times": ["a search for a fragment's layers with the learned potential PET-MAD (162 atoms): 2,599 s on 16 vCPUs (AMD EPYC).", "anneals by molecular dynamics, and relaxations with a learned potential, and not DFT (124 atoms): 93 s on one shared H100.", "relaxations with a learned potential, and not DFT (124 atoms): 1 s on one shared H100.", "rev-vdW-DF2 relaxation of a slab in our DFT code, 4 runs (124 atoms): 105 to 121 s each on 16 vCPUs (AMD EPYC).", "rev-vdW-DF2 single point on a slab in our DFT code, with a search for lower electronic states, 3 runs (124 atoms): 66 to 900 s each on 16 vCPUs (AMD EPYC).", "a search for a fragment's poses with the learned potential PET-MAD (133 atoms): 677 s on 16 vCPUs (AMD EPYC).", "a search for a step's saddles with the learned potential PET-MAD, 2 runs (133 to 157 atoms): 4,969 to 7,999 s each on 16 vCPUs (AMD EPYC, Intel Xeon).", "a search for a fragment's poses among spectators with the learned potential PET-MAD (157 atoms): 668 s on 16 vCPUs (AMD EPYC).", "rev-vdW-DF2 search for a saddle and its ends in our DFT code, with the learned potential PET-MAD choosing the steps (157 atoms): 2,314 s on 16 vCPUs (Intel Xeon).", "r²SCAN+rVV10 single point on a slab in our DFT code, with a search for lower electronic states, 2 runs (124 to 157 atoms): 358 to 651 s each on 16 vCPUs (AMD EPYC).", "optB88-vdW single point on a slab in our DFT code, with a search for lower electronic states, 2 runs (124 to 157 atoms): 111 to 553 s each on 16 vCPUs (AMD EPYC, Intel Xeon).", "RPBE single point on a slab in our DFT code, with a search for lower electronic states, 2 runs (124 to 157 atoms): 78 to 150 s each on 16 vCPUs (AMD EPYC).", "a run of our DFT code that needed more memory (157 atoms): 356 s on 16 vCPUs (AMD EPYC).", "rev-vdW-DF2 single point on a slab in our DFT code, with a search for lower electronic states (157 atoms): 3,119 s on 32 vCPUs (Intel Xeon).", "rev-vdW-DF2 force constants of an adsorbate by finite differences in our DFT code, 6 runs (157 atoms): 1,475 to 4,934 s each on 16 vCPUs (AMD EPYC, Intel Xeon)."]}